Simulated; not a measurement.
{"material": "amorphous Hf₀.₉Nb₀.₁O₂.₀₅ on GaN", "family": "amorphous insulators on GaN and silicon carbide", "design": {"channel": "GaN", "host": "Hf", "guest": "Nb", "share": 0.1, "nitrogen": 0}, "what": "one periodic stack of amorphous Hf₀.₉Nb₀.₁O₂.₀₅ and GaN(0001), with two interfaces", "formula": "Ga120Hf32Nb4H18N120O83", "method": "Quenched from the melt with the learned potential PET-MAD, and partly relaxed in r²SCAN with the channel's inner planes held. The barriers use this stack's line-up, HSE06 edges for the channel, and dielectric-dependent PBE0 edges for the vibrating glass. The channel is two mirrored halves, whose backs are capped with hydrogen and face each other across a gap.", "check_against_measurements": {"summary": "Barriers for holes were compared with 18 photoemission values from three groups, mostly of simple oxides on GaN. A change of insulator within one group's values was 0.63 eV off, against 1.03 eV for predicting no change, but among the metal oxides alone it was hardly better than predicting no change. Barriers for electrons failed the same check (1.6 eV off, no better than no change), and oxynitrides, the interface's own dipole and the other properties are unchecked.", "properties": {"barrier for holes": {"bar": "missed, with an error in a change of 0.63 eV, where 0.5 was allowed and predicting no change gives 1.03", "least_change_taken_as_resolved": "0.65 eV"}}, "failed": {"barrier for electrons": "an error in a change of 1.63 eV, against a bar of 0.50 and 1.60 for predicting no change"}}, "known_limit": "Against 12 measured cases on GaN and SiC, ten of this method's conduction edges were within about 0.8 eV, as often high as low. MgO's was about 3 eV too low, and that of an oxide of Al and Ti 1.5 eV too high. So a change in the barrier for electrons between insulators was no better than predicting none.", "caveats": ["By our own rule, a cell is partly crystallised if its cations' strongest Bragg peak is over half a perfect crystal's. Glassy ones have 0.15 to 0.4 of it, and some lie between.", "The hybrid's gaps of these glasses can miss those of real films by about 2 eV either way. Silica's is 9.9 eV against a measured 8.9 (Afanas'ev and Stesmans, 2000), and MgO's barriers on GaN are 2.3 eV for holes and 0.1 for electrons, against a measured 1.2 and 2.8 (Supardan and colleagues, 2019)."], "against_photoemission": "This very pair wasn't compared. In the check's HfO₂ on GaN, the barrier for holes is 0.31 eV above the median of 2 series of measurements (whose values span 1.3 eV). This design may miss by another amount.", "quench_ps": 13.8, "partly_crystallised": false, "strongest_bragg_peak_of_the_cations": 0.236, "barriers_ev": {"electrons": 1.714, "holes": 1.017}, "r2scan_gap_at_one_k_point_ev": 2.4, "largest_force_left_ev_angstrom": 0.041, "structure_from_learned_potential": {"lattice_angstrom": [[9.567, 5.524, 0.0], [-9.567, 5.524, 0.0], [0.0, 0.0, 44.614]], "sites_fractional": [["Ga", 0.0018, 0.5039, 0.6298], ["Ga", 0.1617, 0.8329, 0.626], ["Ga", 0.9952, 0.0077, 0.6301], ["Ga", 0.1621, 0.3389, 0.6267], ["Ga", 0.3349, 0.6698, 0.6272], ["Ga", 0.3289, 0.1648, 0.6269], ["Ga", 0.4959, 0.4998, 0.6299], ["Ga", 0.6662, 0.8391, 0.6309], ["Ga", 0.4939, 0.0012, 0.6257], ["Ga", 0.6634, 0.3379, 0.6294], ["Ga", 0.8292, 0.6689, 0.6313], ["Ga", 0.8283, 0.1718, 0.6313], ["N", 0.1665, 0.6665, 0.6137], ["N", 0.329, 0.0002, 0.6124], ["N", 0.1632, 0.1701, 0.6141], ["N", 0.3334, 0.5022, 0.6142], ["N", 0.5022, 0.8382, 0.6137], ["N", 0.4963, 0.3344, 0.6146], ["N", 0.663, 0.67, 0.6164], ["N", 0.8285, 0.0051, 0.6154], ["N", 0.6625, 0.1704, 0.6151], ["N", 0.834, 0.5049, 0.6161], ["N", 0.9921, 0.8371, 0.6158], ["N", 0.9929, 0.3343, 0.6145], ["Ga", 0.1665, 0.6659, 0.5703], ["Ga", 0.333, 0.0002, 0.5694], ["Ga", 0.1657, 0.1666, 0.5705], ["Ga", 0.334, 0.5002, 0.5704], ["Ga", 0.5012, 0.8339, 0.5703], ["Ga", 0.4998, 0.3337, 0.5708], ["Ga", 0.6663, 0.6675, 0.5717], ["Ga", 0.8325, 0.0008, 0.5715], ["Ga", 0.6672, 0.1677, 0.571], ["Ga", 0.8339, 0.5011, 0.5715], ["Ga", 0.9978, 0.8339, 0.5713], ["Ga", 0.9983, 0.3331, 0.5708], ["N", 0.0, 0.5, 0.5563], ["N", 0.1667, 0.8333, 0.5563], ["N", 0.0, 0.0, 0.5563], ["N", 0.1667, 0.3333, 0.5563], ["N", 0.3333, 0.6667, 0.5563], ["N", 0.3333, 0.1667, 0.5563], ["N", 0.5, 0.5, 0.5563], ["N", 0.6667, 0.8333, 0.5563], ["N", 0.5, 0.0, 0.5563], ["N", 0.6667, 0.3333, 0.5563], ["N", 0.8333, 0.6667, 0.5563], ["N", 0.8333, 0.1667, 0.5563], ["Ga", 0.0, 0.5, 0.5125], ["Ga", 0.1667, 0.8333, 0.5125], ["Ga", 0.0, 0.0, 0.5125], ["Ga", 0.1667, 0.3333, 0.5125], ["Ga", 0.3333, 0.6667, 0.5125], ["Ga", 0.3333, 0.1667, 0.5125], ["Ga", 0.5, 0.5, 0.5125], ["Ga", 0.6667, 0.8333, 0.5125], ["Ga", 0.5, 0.0, 0.5125], ["Ga", 0.6667, 0.3333, 0.5125], ["Ga", 0.8333, 0.6667, 0.5125], ["Ga", 0.8333, 0.1667, 0.5125], ["N", 0.1667, 0.6667, 0.4981], ["N", 0.3333, 1.0, 0.4981], ["N", 0.1667, 0.1667, 0.4981], ["N", 0.3333, 0.5, 0.4981], ["N", 0.5, 0.8333, 0.4981], ["N", 0.5, 0.3333, 0.4981], ["N", 0.6667, 0.6667, 0.4981], ["N", 0.8333, 1.0, 0.4981], ["N", 0.6667, 0.1667, 0.4981], ["N", 0.8333, 0.5, 0.4981], ["N", 0.0, 0.8333, 0.4981], ["N", 1.0, 0.3333, 0.4981], ["Ga", 0.1667, 0.6667, 0.4543], ["Ga", 0.3333, 1.0, 0.4543], ["Ga", 0.1667, 0.1667, 0.4543], ["Ga", 0.3333, 0.5, 0.4543], ["Ga", 0.5, 0.8333, 0.4543], ["Ga", 0.5, 0.3333, 0.4543], ["Ga", 0.6667, 0.6667, 0.4543], ["Ga", 0.8333, 1.0, 0.4543], ["Ga", 0.6667, 0.1667, 0.4543], ["Ga", 0.8333, 0.5, 0.4543], ["Ga", 0.0, 0.8333, 0.4543], ["Ga", 1.0, 0.3333, 0.4543], ["N", 0.0, 0.5, 0.4399], ["N", 0.1667, 0.8333, 0.4399], ["N", 0.0, 0.0, 0.4399], ["N", 0.1667, 0.3333, 0.4399], ["N", 0.3333, 0.6667, 0.4399], ["N", 0.3333, 0.1667, 0.4399], ["N", 0.5, 0.5, 0.4399], ["N", 0.6667, 0.8333, 0.4399], ["N", 0.5, 0.0, 0.4399], ["N", 0.6667, 0.3333, 0.4399], ["N", 0.8333, 0.6667, 0.4399], ["N", 0.8333, 0.1667, 0.4399], ["Ga", 0.0, 0.5, 0.396], ["Ga", 0.1667, 0.8333, 0.396], ["Ga", 0.0, 0.0, 0.396], ["Ga", 0.1667, 0.3333, 0.396], ["Ga", 0.3333, 0.6667, 0.396], ["Ga", 0.3333, 0.1667, 0.396], ["Ga", 0.5, 0.5, 0.396], ["Ga", 0.6667, 0.8333, 0.396], ["Ga", 0.5, 0.0, 0.396], ["Ga", 0.6667, 0.3333, 0.396], ["Ga", 0.8333, 0.6667, 0.396], ["Ga", 0.8333, 0.1667, 0.396], ["N", 0.1667, 0.6667, 0.3817], ["N", 0.3333, 1.0, 0.3817], ["N", 0.1667, 0.1667, 0.3817], ["N", 0.3333, 0.5, 0.3817], ["N", 0.5, 0.8333, 0.3817], ["N", 0.5, 0.3333, 0.3817], ["N", 0.6667, 0.6667, 0.3817], ["N", 0.8333, 1.0, 0.3817], ["N", 0.6667, 0.1667, 0.3817], ["N", 0.8333, 0.5, 0.3817], ["N", 0.0, 0.8333, 0.3817], ["N", 1.0, 0.3333, 0.3817], ["H", 0.3333, 1.0, 0.3588], ["H", 0.1667, 0.1667, 0.3588], ["H", 0.3333, 0.5, 0.3588], ["H", 0.5, 0.8333, 0.3588], ["H", 0.6667, 0.6667, 0.3588], ["H", 0.6667, 0.1667, 0.3588], ["H", 0.8333, 0.5, 0.3588], ["H", 0.0, 0.8333, 0.3588], ["H", 1.0, 0.3333, 0.3588], ["Ga", 0.0028, 0.4978, 0.0008], ["Ga", 0.1706, 0.8241, 0.002], ["Ga", 0.0005, 0.997, 0.0016], ["Ga", 0.1649, 0.3291, 0.0011], ["Ga", 0.3407, 0.6667, 0.999], ["Ga", 0.3329, 0.1639, 0.0006], ["Ga", 0.501, 0.4894, 0.9942], ["Ga", 0.6683, 0.8313, 0.9996], ["Ga", 0.5059, 0.0006, 0.9995], ["Ga", 0.6758, 0.3357, 0.0027], ["Ga", 0.8346, 0.6669, 0.9997], ["Ga", 0.8384, 0.1653, 1.0], ["N", 0.1739, 0.6623, 0.0154], ["N", 0.3367, 0.9975, 0.0136], ["N", 0.1674, 0.1626, 0.0155], ["N", 0.3395, 0.4973, 0.0116], ["N", 0.5036, 0.8336, 0.0141], ["N", 0.5022, 0.33, 0.0133], ["N", 0.6619, 0.6597, 0.0126], ["N", 0.8339, 0.9965, 0.0146], ["N", 0.6703, 0.1651, 0.0148], ["N", 0.8398, 0.5053, 0.0154], ["N", 0.0038, 0.8294, 0.0146], ["N", 0.9999, 0.3314, 0.0156], ["Ga", 0.1678, 0.6657, 0.0586], ["Ga", 0.3343, 0.0, 0.058], ["Ga", 0.1667, 0.1661, 0.0587], ["Ga", 0.3352, 0.5, 0.0569], ["Ga", 0.5004, 0.8334, 0.0579], ["Ga", 0.5001, 0.334, 0.0577], ["Ga", 0.6651, 0.6649, 0.0571], ["Ga", 0.8331, 0.9997, 0.0583], ["Ga", 0.6673, 0.1661, 0.0583], ["Ga", 0.835, 0.5016, 0.0586], ["Ga", 0.0001, 0.8323, 0.0584], ["Ga", 0.9997, 0.333, 0.0586], ["N", 0.0, 0.5, 0.0726], ["N", 0.1667, 0.8333, 0.0726], ["N", 0.0, 0.0, 0.0726], ["N", 0.1667, 0.3333, 0.0726], ["N", 0.3333, 0.6667, 0.0726], ["N", 0.3333, 0.1667, 0.0726], ["N", 0.5, 0.5, 0.0726], ["N", 0.6667, 0.8333, 0.0726], ["N", 0.5, 0.0, 0.0726], ["N", 0.6667, 0.3333, 0.0726], ["N", 0.8333, 0.6667, 0.0726], ["N", 0.8333, 0.1667, 0.0726], ["Ga", 0.0, 0.5, 0.1164], ["Ga", 0.1667, 0.8333, 0.1164], ["Ga", 0.0, 0.0, 0.1164], ["Ga", 0.1667, 0.3333, 0.1164], ["Ga", 0.3333, 0.6667, 0.1164], ["Ga", 0.3333, 0.1667, 0.1164], ["Ga", 0.5, 0.5, 0.1164], ["Ga", 0.6667, 0.8333, 0.1164], ["Ga", 0.5, 0.0, 0.1164], ["Ga", 0.6667, 0.3333, 0.1164], ["Ga", 0.8333, 0.6667, 0.1164], ["Ga", 0.8333, 0.1667, 0.1164], ["N", 0.1667, 0.6667, 0.1308], ["N", 0.3333, 1.0, 0.1308], ["N", 0.1667, 0.1667, 0.1308], ["N", 0.3333, 0.5, 0.1308], ["N", 0.5, 0.8333, 0.1308], ["N", 0.5, 0.3333, 0.1308], ["N", 0.6667, 0.6667, 0.1308], ["N", 0.8333, 1.0, 0.1308], ["N", 0.6667, 0.1667, 0.1308], ["N", 0.8333, 0.5, 0.1308], ["N", 0.0, 0.8333, 0.1308], ["N", 1.0, 0.3333, 0.1308], ["Ga", 0.1667, 0.6667, 0.1746], ["Ga", 0.3333, 1.0, 0.1746], ["Ga", 0.1667, 0.1667, 0.1746], ["Ga", 0.3333, 0.5, 0.1746], ["Ga", 0.5, 0.8333, 0.1746], ["Ga", 0.5, 0.3333, 0.1746], ["Ga", 0.6667, 0.6667, 0.1746], ["Ga", 0.8333, 1.0, 0.1746], ["Ga", 0.6667, 0.1667, 0.1746], ["Ga", 0.8333, 0.5, 0.1746], ["Ga", 0.0, 0.8333, 0.1746], ["Ga", 1.0, 0.3333, 0.1746], ["N", 0.0, 0.5, 0.189], ["N", 0.1667, 0.8333, 0.189], ["N", 0.0, 0.0, 0.189], ["N", 0.1667, 0.3333, 0.189], ["N", 0.3333, 0.6667, 0.189], ["N", 0.3333, 0.1667, 0.189], ["N", 0.5, 0.5, 0.189], ["N", 0.6667, 0.8333, 0.189], ["N", 0.5, 0.0, 0.189], ["N", 0.6667, 0.3333, 0.189], ["N", 0.8333, 0.6667, 0.189], ["N", 0.8333, 0.1667, 0.189], ["Ga", 0.0, 0.5, 0.2329], ["Ga", 0.1667, 0.8333, 0.2329], ["Ga", 0.0, 0.0, 0.2329], ["Ga", 0.1667, 0.3333, 0.2329], ["Ga", 0.3333, 0.6667, 0.2329], ["Ga", 0.3333, 0.1667, 0.2329], ["Ga", 0.5, 0.5, 0.2329], ["Ga", 0.6667, 0.8333, 0.2329], ["Ga", 0.5, 0.0, 0.2329], ["Ga", 0.6667, 0.3333, 0.2329], ["Ga", 0.8333, 0.6667, 0.2329], ["Ga", 0.8333, 0.1667, 0.2329], ["N", 0.1667, 0.6667, 0.2472], ["N", 0.3333, 1.0, 0.2472], ["N", 0.1667, 0.1667, 0.2472], ["N", 0.3333, 0.5, 0.2472], ["N", 0.5, 0.8333, 0.2472], ["N", 0.5, 0.3333, 0.2472], ["N", 0.6667, 0.6667, 0.2472], ["N", 0.8333, 1.0, 0.2472], ["N", 0.6667, 0.1667, 0.2472], ["N", 0.8333, 0.5, 0.2472], ["N", 0.0, 0.8333, 0.2472], ["N", 1.0, 0.3333, 0.2472], ["H", 0.3333, 1.0, 0.2701], ["H", 0.1667, 0.1667, 0.2701], ["H", 0.3333, 0.5, 0.2701], ["H", 0.5, 0.8333, 0.2701], ["H", 0.6667, 0.6667, 0.2701], ["H", 0.6667, 0.1667, 0.2701], ["H", 0.8333, 0.5, 0.2701], ["H", 0.0, 0.8333, 0.2701], ["H", 1.0, 0.3333, 0.2701], ["O", 0.2788, 0.0508, 0.9069], ["Hf", 0.3468, 0.4634, 0.7534], ["O", 0.4599, 0.136, 0.7179], ["Hf", 0.6179, 0.6949, 0.864], ["O", 0.5572, 0.5684, 0.7324], ["O", 0.6753, 0.8733, 0.6739], ["O", 0.6104, 0.0455, 0.9002], ["O", 0.5712, 0.2277, 0.8183], ["O", 0.6407, 0.0231, 0.7132], ["O", 0.4018, 0.2502, 0.8691], ["O", 0.0324, 0.505, 0.6709], ["O", 0.667, 0.8352, 0.9576], ["O", 0.6854, 0.4027, 0.7251], ["O", 0.2126, 0.2669, 0.9063], ["Hf", 0.2522, 0.0406, 0.8617], ["O", 0.3618, 0.6974, 0.957], ["O", 0.8508, 0.8255, 0.8626], ["Hf", 0.1798, 0.1996, 0.6895], ["O", 0.1206, 0.8095, 0.7263], ["Hf", 0.2416, 0.4073, 0.8721], ["O", 0.7836, 0.2867, 0.8534], ["O", 0.6428, 0.8193, 0.9006], ["O", 0.1376, 0.2969, 0.9619], ["O", 0.8071, 0.6676, 0.9583], ["O", 0.4465, 0.5194, 0.8781], ["Hf", 0.9682, 0.4333, 0.8777], ["Hf", 0.267, 0.7434, 0.8601], ["O", 0.1642, 0.3512, 0.668], ["O", 0.4773, 0.5488, 0.791], ["Nb", 0.0776, 0.428, 0.7027], ["O", 0.3029, 0.7922, 0.8077], ["O", 0.8388, 0.1662, 0.9587], ["Hf", 0.3855, 0.2653, 0.9207], ["O", 0.5054, 0.4407, 0.9516], ["O", 0.7236, 0.646, 0.902], ["O", 0.1244, 0.0376, 0.7703], ["Nb", 0.6504, 0.523, 0.698], ["O", 0.6607, 0.7592, 0.8185], ["O", 0.4109, 0.9828, 0.853], ["Hf", 0.7062, 0.4929, 0.9315], ["O", 0.9158, 0.0372, 0.9112], ["O", 0.7926, 0.6449, 0.6732], ["O", 0.2927, 0.1287, 0.6675], ["O", 0.5779, 0.2872, 0.9154], ["O", 0.8089, 0.184, 0.6728], ["O", 0.3196, 0.3038, 0.7234], ["Nb", 0.9947, 0.8665, 0.7449], ["Hf", 0.7632, 0.9558, 0.7952], ["Hf", 0.6332, 0.088, 0.8559], ["O", 0.3702, 0.2927, 0.7803], ["O", 0.8723, 0.3739, 0.7862], ["Hf", 0.6662, 0.2236, 0.7032], ["O", 0.8471, 0.5083, 0.9008], ["O", 0.1398, 0.4572, 0.9102], ["O", 0.304, 0.1072, 0.8179], ["O", 0.826, 0.6651, 0.7367], ["O", 0.9288, 0.5563, 0.8452], ["O", 0.3325, 0.9722, 0.7652], ["Hf", 0.1522, 0.1779, 0.8032], ["O", 0.2568, 0.5041, 0.7158], ["Hf", 0.2716, 0.9484, 0.6956], ["O", 0.7309, 0.51, 0.7846], ["Hf", 0.3267, 0.1499, 0.7479], ["Hf", 0.692, 0.1961, 0.9348], ["O", 0.5373, 0.0146, 0.9574], ["Nb", 0.493, 0.8528, 0.6912], ["O", 0.3059, 0.1447, 0.959], ["O", 0.9961, 0.8344, 0.9121], ["O", 0.0162, 0.259, 0.8711], ["O", 0.8935, 0.9129, 0.7203], ["O", 0.1797, 0.8124, 0.9592], ["O", 0.17, 0.5323, 0.8538], ["Hf", 0.8725, 0.5115, 0.7521], ["Hf", 0.932, 0.6982, 0.8767], ["O", 0.987, 0.9621, 0.9606], ["Hf", 0.7674, 0.4186, 0.8209], ["Hf", 0.02, 0.2474, 0.9274], ["Hf", 0.4572, 0.3382, 0.8284], ["O", 0.1345, 0.8325, 0.8561], ["O", 0.5057, 0.4816, 0.6716], ["Hf", 0.9254, 0.0438, 0.8666], ["O", 0.0239, 0.2304, 0.717], ["O", 0.451, 0.7347, 0.848], ["Hf", 0.5219, 0.8575, 0.9288], ["O", 0.3899, 0.6988, 0.667], ["O", 0.5857, 0.9828, 0.8068], ["O", 0.6067, 0.8078, 0.7676], ["O", 0.9508, 0.1418, 0.8037], ["O", 0.2725, 0.3447, 0.8311], ["O", 0.3122, 0.6266, 0.7685], ["O", 0.0228, 0.6938, 0.7745], ["Hf", 0.9497, 0.2618, 0.764], ["O", 0.6568, 0.3457, 0.6708], ["O", 0.4622, 0.9811, 0.6685], ["Hf", 0.8099, 0.8297, 0.9286], ["Hf", 0.2108, 0.7386, 0.7592], ["O", 0.9883, 0.0561, 0.6703], ["Hf", 0.8327, 0.0437, 0.7028], ["Hf", 0.6796, 0.6597, 0.7712], ["O", 0.1568, 0.8225, 0.666], ["Hf", 0.4601, 0.7272, 0.8017], ["O", 0.0684, 0.5428, 0.7371], ["O", 0.0952, 0.6544, 0.8931], ["O", 0.753, 0.0073, 0.846], ["O", 0.8633, 0.8461, 0.7794], ["O", 0.8669, 0.2895, 0.9111], ["O", 0.3526, 0.7762, 0.9025], ["Hf", 0.1468, 0.9538, 0.9407], ["O", 0.7231, 0.3581, 0.9625], ["O", 0.0958, 0.0724, 0.846], ["O", 0.6437, 0.4945, 0.8407], ["O", 0.167, 0.0382, 0.717], ["Hf", 0.1779, 0.6355, 0.9332], ["O", 0.3517, 0.8212, 0.7188], ["O", 0.8583, 0.3217, 0.727], ["Hf", 0.4166, 0.0099, 0.8053], ["O", 0.1528, 0.327, 0.7722], ["O", 0.0335, 0.5168, 0.9609], ["O", 0.8179, 0.0671, 0.7543]]}, "structure_after_r2scan": {"lattice_angstrom": [[9.567, 5.524, 0.0], [-9.567, 5.524, 0.0], [0.0, 0.0, 44.614]], "sites_fractional": [["Ga", 0.0018, 0.5029, 0.63], ["Ga", 0.1615, 0.8324, 0.6262], ["Ga", 0.9951, 0.0071, 0.6304], ["Ga", 0.1622, 0.3379, 0.6269], ["Ga", 0.3351, 0.6693, 0.6274], ["Ga", 0.3287, 0.1642, 0.6273], ["Ga", 0.4963, 0.4992, 0.63], ["Ga", 0.6661, 0.8385, 0.631], ["Ga", 0.4936, 0.0002, 0.6261], ["Ga", 0.6633, 0.3367, 0.6295], ["Ga", 0.8289, 0.6678, 0.6315], ["Ga", 0.8284, 0.171, 0.6314], ["N", 0.1666, 0.666, 0.6139], ["N", 0.3291, 0.9999, 0.6126], ["N", 0.1632, 0.1693, 0.6141], ["N", 0.3336, 0.5019, 0.6143], ["N", 0.5024, 0.8379, 0.6137], ["N", 0.4964, 0.3338, 0.6146], ["N", 0.6631, 0.6695, 0.6164], ["N", 0.8286, 0.0046, 0.6154], ["N", 0.6623, 0.1695, 0.6152], ["N", 0.834, 0.504, 0.6161], ["N", 0.9919, 0.8364, 0.6158], ["N", 0.9932, 0.3339, 0.6145], ["Ga", 0.1665, 0.6658, 0.5704], ["Ga", 0.3331, 0.0002, 0.5696], ["Ga", 0.1657, 0.1665, 0.5707], ["Ga", 0.334, 0.5002, 0.5706], ["Ga", 0.5013, 0.834, 0.5704], ["Ga", 0.4997, 0.3336, 0.5709], ["Ga", 0.6663, 0.6675, 0.5718], ["Ga", 0.8325, 0.0008, 0.5716], ["Ga", 0.667, 0.1675, 0.5711], ["Ga", 0.8339, 0.501, 0.5716], ["Ga", 0.9976, 0.8338, 0.5714], ["Ga", 0.9983, 0.333, 0.5709], ["N", 0.0, 0.5, 0.5563], ["N", 0.1667, 0.8333, 0.5563], ["N", 0.0, 0.0, 0.5563], ["N", 0.1667, 0.3333, 0.5563], ["N", 0.3333, 0.6667, 0.5563], ["N", 0.3333, 0.1667, 0.5563], ["N", 0.5, 0.5, 0.5563], ["N", 0.6667, 0.8333, 0.5563], ["N", 0.5, 0.0, 0.5563], ["N", 0.6667, 0.3333, 0.5563], ["N", 0.8333, 0.6667, 0.5563], ["N", 0.8333, 0.1667, 0.5563], ["Ga", 0.0, 0.5, 0.5125], ["Ga", 0.1667, 0.8333, 0.5125], ["Ga", 0.0, 0.0, 0.5125], ["Ga", 0.1667, 0.3333, 0.5125], ["Ga", 0.3333, 0.6667, 0.5125], ["Ga", 0.3333, 0.1667, 0.5125], ["Ga", 0.5, 0.5, 0.5125], ["Ga", 0.6667, 0.8333, 0.5125], ["Ga", 0.5, 0.0, 0.5125], ["Ga", 0.6667, 0.3333, 0.5125], ["Ga", 0.8333, 0.6667, 0.5125], ["Ga", 0.8333, 0.1667, 0.5125], ["N", 0.1667, 0.6667, 0.4981], ["N", 0.3333, 1.0, 0.4981], ["N", 0.1667, 0.1667, 0.4981], ["N", 0.3333, 0.5, 0.4981], ["N", 0.5, 0.8333, 0.4981], ["N", 0.5, 0.3333, 0.4981], ["N", 0.6667, 0.6667, 0.4981], ["N", 0.8333, 1.0, 0.4981], ["N", 0.6667, 0.1667, 0.4981], ["N", 0.8333, 0.5, 0.4981], ["N", 0.0, 0.8333, 0.4981], ["N", 1.0, 0.3333, 0.4981], ["Ga", 0.1667, 0.6667, 0.4543], ["Ga", 0.3333, 1.0, 0.4543], ["Ga", 0.1667, 0.1667, 0.4543], ["Ga", 0.3333, 0.5, 0.4543], ["Ga", 0.5, 0.8333, 0.4543], ["Ga", 0.5, 0.3333, 0.4543], ["Ga", 0.6667, 0.6667, 0.4543], ["Ga", 0.8333, 1.0, 0.4543], ["Ga", 0.6667, 0.1667, 0.4543], ["Ga", 0.8333, 0.5, 0.4543], ["Ga", 0.0, 0.8333, 0.4543], ["Ga", 1.0, 0.3333, 0.4543], ["N", 0.0, 0.5, 0.4399], ["N", 0.1667, 0.8333, 0.4399], ["N", 0.0, 0.0, 0.4399], ["N", 0.1667, 0.3333, 0.4399], ["N", 0.3333, 0.6667, 0.4399], ["N", 0.3333, 0.1667, 0.4399], ["N", 0.5, 0.5, 0.4399], ["N", 0.6667, 0.8333, 0.4399], ["N", 0.5, 0.0, 0.4399], ["N", 0.6667, 0.3333, 0.4399], ["N", 0.8333, 0.6667, 0.4399], ["N", 0.8333, 0.1667, 0.4399], ["Ga", 0.0, 0.5, 0.396], ["Ga", 0.1667, 0.8333, 0.396], ["Ga", 0.0, 0.0, 0.396], ["Ga", 0.1667, 0.3333, 0.396], ["Ga", 0.3333, 0.6667, 0.396], ["Ga", 0.3333, 0.1667, 0.396], ["Ga", 0.5, 0.5, 0.396], ["Ga", 0.6667, 0.8333, 0.396], ["Ga", 0.5, 0.0, 0.396], ["Ga", 0.6667, 0.3333, 0.396], ["Ga", 0.8333, 0.6667, 0.396], ["Ga", 0.8333, 0.1667, 0.396], ["N", 0.1667, 0.6667, 0.3817], ["N", 0.3333, 1.0, 0.3817], ["N", 0.1667, 0.1667, 0.3817], ["N", 0.3333, 0.5, 0.3817], ["N", 0.5, 0.8333, 0.3817], ["N", 0.5, 0.3333, 0.3817], ["N", 0.6667, 0.6667, 0.3817], ["N", 0.8333, 1.0, 0.3817], ["N", 0.6667, 0.1667, 0.3817], ["N", 0.8333, 0.5, 0.3817], ["N", 0.0, 0.8333, 0.3817], ["N", 1.0, 0.3333, 0.3817], ["H", 0.3333, 1.0, 0.3588], ["H", 0.1667, 0.1667, 0.3588], ["H", 0.3333, 0.5, 0.3588], ["H", 0.5, 0.8333, 0.3588], ["H", 0.6667, 0.6667, 0.3588], ["H", 0.6667, 0.1667, 0.3588], ["H", 0.8333, 0.5, 0.3588], ["H", 0.0, 0.8333, 0.3588], ["H", 1.0, 0.3333, 0.3588], ["Ga", 0.0031, 0.498, 0.0006], ["Ga", 0.1709, 0.8245, 0.0017], ["Ga", 0.0007, 0.9976, 0.0013], ["Ga", 0.165, 0.3293, 0.0009], ["Ga", 0.341, 0.6671, 0.9989], ["Ga", 0.3331, 0.1644, 0.0004], ["Ga", 0.5009, 0.4896, 0.994], ["Ga", 0.6686, 0.8315, 0.9994], ["Ga", 0.5064, 0.001, 0.9994], ["Ga", 0.6761, 0.3361, 0.0024], ["Ga", 0.8345, 0.6672, 0.9995], ["Ga", 0.8385, 0.1655, 0.9999], ["N", 0.1743, 0.663, 0.0152], ["N", 0.3371, 0.9978, 0.0135], ["N", 0.1678, 0.163, 0.0154], ["N", 0.3396, 0.4977, 0.0117], ["N", 0.5042, 0.8342, 0.014], ["N", 0.5027, 0.3303, 0.0132], ["N", 0.6623, 0.6601, 0.0126], ["N", 0.8342, 0.9967, 0.0145], ["N", 0.6709, 0.1658, 0.0147], ["N", 0.8403, 0.5057, 0.0153], ["N", 0.0042, 0.8299, 0.0144], ["N", 0.0002, 0.3317, 0.0155], ["Ga", 0.1678, 0.6658, 0.0585], ["Ga", 0.3343, 0.0001, 0.0578], ["Ga", 0.1666, 0.1662, 0.0585], ["Ga", 0.3352, 0.5001, 0.0568], ["Ga", 0.5005, 0.8335, 0.0578], ["Ga", 0.5001, 0.3339, 0.0576], ["Ga", 0.6651, 0.6649, 0.057], ["Ga", 0.8331, 0.9997, 0.0582], ["Ga", 0.6673, 0.1662, 0.0582], ["Ga", 0.8351, 0.5018, 0.0585], ["Ga", 0.0001, 0.8324, 0.0582], ["Ga", 0.9997, 0.3331, 0.0585], ["N", 0.0, 0.5, 0.0726], ["N", 0.1667, 0.8333, 0.0726], ["N", 0.0, 0.0, 0.0726], ["N", 0.1667, 0.3333, 0.0726], ["N", 0.3333, 0.6667, 0.0726], ["N", 0.3333, 0.1667, 0.0726], ["N", 0.5, 0.5, 0.0726], ["N", 0.6667, 0.8333, 0.0726], ["N", 0.5, 0.0, 0.0726], ["N", 0.6667, 0.3333, 0.0726], ["N", 0.8333, 0.6667, 0.0726], ["N", 0.8333, 0.1667, 0.0726], ["Ga", 0.0, 0.5, 0.1164], ["Ga", 0.1667, 0.8333, 0.1164], ["Ga", 0.0, 0.0, 0.1164], ["Ga", 0.1667, 0.3333, 0.1164], ["Ga", 0.3333, 0.6667, 0.1164], ["Ga", 0.3333, 0.1667, 0.1164], ["Ga", 0.5, 0.5, 0.1164], ["Ga", 0.6667, 0.8333, 0.1164], ["Ga", 0.5, 0.0, 0.1164], ["Ga", 0.6667, 0.3333, 0.1164], ["Ga", 0.8333, 0.6667, 0.1164], ["Ga", 0.8333, 0.1667, 0.1164], ["N", 0.1667, 0.6667, 0.1308], ["N", 0.3333, 1.0, 0.1308], ["N", 0.1667, 0.1667, 0.1308], ["N", 0.3333, 0.5, 0.1308], ["N", 0.5, 0.8333, 0.1308], ["N", 0.5, 0.3333, 0.1308], ["N", 0.6667, 0.6667, 0.1308], ["N", 0.8333, 1.0, 0.1308], ["N", 0.6667, 0.1667, 0.1308], ["N", 0.8333, 0.5, 0.1308], ["N", 0.0, 0.8333, 0.1308], ["N", 1.0, 0.3333, 0.1308], ["Ga", 0.1667, 0.6667, 0.1746], ["Ga", 0.3333, 1.0, 0.1746], ["Ga", 0.1667, 0.1667, 0.1746], ["Ga", 0.3333, 0.5, 0.1746], ["Ga", 0.5, 0.8333, 0.1746], ["Ga", 0.5, 0.3333, 0.1746], ["Ga", 0.6667, 0.6667, 0.1746], ["Ga", 0.8333, 1.0, 0.1746], ["Ga", 0.6667, 0.1667, 0.1746], ["Ga", 0.8333, 0.5, 0.1746], ["Ga", 0.0, 0.8333, 0.1746], ["Ga", 1.0, 0.3333, 0.1746], ["N", 0.0, 0.5, 0.189], ["N", 0.1667, 0.8333, 0.189], ["N", 0.0, 0.0, 0.189], ["N", 0.1667, 0.3333, 0.189], ["N", 0.3333, 0.6667, 0.189], ["N", 0.3333, 0.1667, 0.189], ["N", 0.5, 0.5, 0.189], ["N", 0.6667, 0.8333, 0.189], ["N", 0.5, 0.0, 0.189], ["N", 0.6667, 0.3333, 0.189], ["N", 0.8333, 0.6667, 0.189], ["N", 0.8333, 0.1667, 0.189], ["Ga", 0.0, 0.5, 0.2329], ["Ga", 0.1667, 0.8333, 0.2329], ["Ga", 0.0, 0.0, 0.2329], ["Ga", 0.1667, 0.3333, 0.2329], ["Ga", 0.3333, 0.6667, 0.2329], ["Ga", 0.3333, 0.1667, 0.2329], ["Ga", 0.5, 0.5, 0.2329], ["Ga", 0.6667, 0.8333, 0.2329], ["Ga", 0.5, 0.0, 0.2329], ["Ga", 0.6667, 0.3333, 0.2329], ["Ga", 0.8333, 0.6667, 0.2329], ["Ga", 0.8333, 0.1667, 0.2329], ["N", 0.1667, 0.6667, 0.2472], ["N", 0.3333, 1.0, 0.2472], ["N", 0.1667, 0.1667, 0.2472], ["N", 0.3333, 0.5, 0.2472], ["N", 0.5, 0.8333, 0.2472], ["N", 0.5, 0.3333, 0.2472], ["N", 0.6667, 0.6667, 0.2472], ["N", 0.8333, 1.0, 0.2472], ["N", 0.6667, 0.1667, 0.2472], ["N", 0.8333, 0.5, 0.2472], ["N", 0.0, 0.8333, 0.2472], ["N", 1.0, 0.3333, 0.2472], ["H", 0.3333, 1.0, 0.2701], ["H", 0.1667, 0.1667, 0.2701], ["H", 0.3333, 0.5, 0.2701], ["H", 0.5, 0.8333, 0.2701], ["H", 0.6667, 0.6667, 0.2701], ["H", 0.6667, 0.1667, 0.2701], ["H", 0.8333, 0.5, 0.2701], ["H", 0.0, 0.8333, 0.2701], ["H", 1.0, 0.3333, 0.2701], ["O", 0.2768, 0.0496, 0.9068], ["Hf", 0.3463, 0.4607, 0.7535], ["O", 0.4598, 0.134, 0.7179], ["Hf", 0.6164, 0.6939, 0.864], ["O", 0.557, 0.5632, 0.7322], ["O", 0.6746, 0.8713, 0.6737], ["O", 0.6119, 0.0468, 0.9002], ["O", 0.5724, 0.2216, 0.819], ["O", 0.6404, 0.0204, 0.7134], ["O", 0.4018, 0.2473, 0.8691], ["O", 0.0293, 0.5014, 0.671], ["O", 0.6677, 0.8357, 0.9575], ["O", 0.6857, 0.3989, 0.7251], ["O", 0.212, 0.2649, 0.906], ["Hf", 0.2509, 0.0381, 0.8618], ["O", 0.3625, 0.6976, 0.957], ["O", 0.8495, 0.8263, 0.863], ["Hf", 0.1798, 0.1985, 0.6901], ["O", 0.1206, 0.8058, 0.7261], ["Hf", 0.242, 0.4066, 0.8723], ["O", 0.7839, 0.2862, 0.8541], ["O", 0.6417, 0.8193, 0.9005], ["O", 0.1396, 0.298, 0.9617], ["O", 0.8077, 0.6677, 0.9582], ["O", 0.4469, 0.5164, 0.8785], ["Hf", 0.9677, 0.4324, 0.8778], ["Hf", 0.2651, 0.7408, 0.8601], ["O", 0.1637, 0.3478, 0.6679], ["O", 0.4776, 0.5467, 0.7908], ["Nb", 0.0738, 0.424, 0.703], ["O", 0.3, 0.7882, 0.8076], ["O", 0.8386, 0.1654, 0.9588], ["Hf", 0.3852, 0.2645, 0.9206], ["O", 0.5044, 0.4407, 0.9515], ["O", 0.7227, 0.6458, 0.9019], ["O", 0.1236, 0.0344, 0.7706], ["Nb", 0.6509, 0.5193, 0.6978], ["O", 0.6604, 0.758, 0.8186], ["O", 0.4086, 0.9783, 0.8531], ["Hf", 0.7063, 0.4941, 0.9312], ["O", 0.9161, 0.037, 0.9107], ["O", 0.7935, 0.6425, 0.6731], ["O", 0.2932, 0.1293, 0.6677], ["O", 0.5787, 0.2881, 0.9152], ["O", 0.8083, 0.1818, 0.6728], ["O", 0.3188, 0.3002, 0.7238], ["Nb", 0.9956, 0.8644, 0.7451], ["Hf", 0.7626, 0.9522, 0.7947], ["Hf", 0.6316, 0.0885, 0.856], ["O", 0.3696, 0.2896, 0.7806], ["O", 0.8716, 0.371, 0.7864], ["Hf", 0.6655, 0.2208, 0.7032], ["O", 0.8484, 0.5096, 0.9011], ["O", 0.1413, 0.4562, 0.9103], ["O", 0.3043, 0.1044, 0.8179], ["O", 0.8257, 0.6613, 0.7364], ["O", 0.9292, 0.555, 0.845], ["O", 0.3325, 0.97, 0.7651], ["Hf", 0.1528, 0.1756, 0.8035], ["O", 0.2531, 0.4971, 0.7157], ["Hf", 0.272, 0.9461, 0.696], ["O", 0.73, 0.5058, 0.7845], ["Hf", 0.3266, 0.1473, 0.7483], ["Hf", 0.6926, 0.1971, 0.9348], ["O", 0.5386, 0.0153, 0.9575], ["Nb", 0.4939, 0.8511, 0.6917], ["O", 0.3058, 0.144, 0.9589], ["O", 0.9959, 0.833, 0.9121], ["O", 0.0159, 0.2586, 0.8712], ["O", 0.8929, 0.9095, 0.7204], ["O", 0.1795, 0.8124, 0.959], ["O", 0.1693, 0.5304, 0.854], ["Hf", 0.8714, 0.5085, 0.7524], ["Hf", 0.9315, 0.6975, 0.8765], ["O", 0.9871, 0.9641, 0.9604], ["Hf", 0.7671, 0.4157, 0.8213], ["Hf", 0.0194, 0.2461, 0.9275], ["Hf", 0.4569, 0.3349, 0.8286], ["O", 0.1328, 0.8303, 0.856], ["O", 0.5063, 0.4808, 0.6715], ["Hf", 0.9244, 0.0449, 0.8661], ["O", 0.0236, 0.2266, 0.717], ["O", 0.4492, 0.73, 0.8479], ["Hf", 0.5217, 0.8577, 0.9287], ["O", 0.3891, 0.6996, 0.667], ["O", 0.5814, 0.9736, 0.8056], ["O", 0.6079, 0.803, 0.7672], ["O", 0.9508, 0.1378, 0.8037], ["O", 0.2729, 0.342, 0.8314], ["O", 0.3136, 0.6254, 0.7681], ["O", 0.0218, 0.6933, 0.7742], ["Hf", 0.9503, 0.2598, 0.7647], ["O", 0.6558, 0.3429, 0.6708], ["O", 0.465, 0.9816, 0.6688], ["Hf", 0.81, 0.8305, 0.9281], ["Hf", 0.2099, 0.7357, 0.7593], ["O", 0.9879, 0.0539, 0.6704], ["Hf", 0.8332, 0.0412, 0.703], ["Hf", 0.6795, 0.6553, 0.771], ["O", 0.158, 0.8235, 0.666], ["Hf", 0.4604, 0.7254, 0.8015], ["O", 0.0673, 0.5393, 0.7376], ["O", 0.0956, 0.6536, 0.8932], ["O", 0.7515, 0.0094, 0.8458], ["O", 0.8626, 0.8421, 0.7793], ["O", 0.8686, 0.2912, 0.9116], ["O", 0.3532, 0.7754, 0.9023], ["Hf", 0.1458, 0.9532, 0.9406], ["O", 0.7232, 0.3587, 0.9624], ["O", 0.0951, 0.0703, 0.8461], ["O", 0.6437, 0.4908, 0.8406], ["O", 0.1661, 0.0348, 0.7174], ["Hf", 0.1787, 0.6339, 0.933], ["O", 0.3519, 0.8194, 0.719], ["O", 0.859, 0.3174, 0.7271], ["Hf", 0.4151, 0.0045, 0.8055], ["O", 0.1533, 0.3248, 0.7725], ["O", 0.0342, 0.5165, 0.9607], ["O", 0.8184, 0.0658, 0.7542]]}, "definitions": "The barrier for holes is the channel's valence edge less the insulator's, and that for electrons is the insulator's conduction edge less the channel's. By our own rule, the glass's valence edge passes over one filled level for every 20 anions, which in oxides usually puts it 0.2 to 0.7 eV under the highest, and with nitrogen can put it further. Its conduction edge passes over up to as many empty levels that are spread over fewer than ten atoms.", "run_times": ["r²SCAN and HSE06 on the channel's crystal (4 atoms): 11 s on 16 vCPUs (Intel Xeon).", "melt, quench and vibrations of the glass with PET-MAD, 6 runs (110 atoms): 1,547 to 1,748 s each on 4 vCPUs (AMD EPYC).", "r²SCAN relaxation of the glass in the DFT code, 6 runs (110 atoms): 543 to 1,457 s each on 16 vCPUs (Intel Xeon).", "levels of the glass in the DFT code, once with HSE06 and twice with dielectric-dependent PBE0, 6 runs (110 atoms): 823 to 1,585 s each on 16 vCPUs (Intel Xeon).", "melt and quench of the insulator on the channel with PET-MAD, 10 runs (287 atoms): 1,143 to 1,571 s each on 16 vCPUs (AMD EPYC).", "r²SCAN relaxation of the stack in the DFT code, 10 runs (377 atoms): 505 to 2,061 s each on 16 vCPUs (Intel Xeon)."]}